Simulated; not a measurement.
{"property": "core-level binding energies and their shifts (XPS)", "surface": "bare Rh(111)", "species": "What this step leaves on the surface.", "step": "Ligand's decomposition on a metal, on bare Rh(111): first Et is adsorbed alone; and in this step it breaks at its C–H bond", "equation": "Et* → CH₂=CH₂* + H*", "notation": "A star marks what is bound to the surface.", "molecules": ["C₂H₆, ethane"], "structure_from": "r²SCAN+rVV10 in our DFT code relaxed it, after a search with a learned potential. In that functional the step's energy is -0.43 eV, where a negative one is downhill. That doesn't show that the step occurs, and the product may have lower forms.", "series": ["Core levels after a step on several surfaces: first Et is adsorbed alone; and in this step it breaks at its C–H bond, changing the surface", "Core levels after a step on bare Rh(111): first L is adsorbed alone; and in this step it breaks at its C–H bond, changing the ligand L"], "slab": "The slab was cut from the bulk crystal, with 4 atomic layers. The lowest 2 are held at the bulk's places. Here its cell has 64 Rh, 2 C and 5 H in all, on 0.99 nm², which makes 1.01 of the added species per nm².", "definition": "A binding energy is the energy that takes one electron out of that atom's core shell, with the other electrons relaxed and the nuclei held, as in the main line of an X-ray photoelectron spectrum (XPS). It counts from the Fermi level. For a shift from a gas, the clean face's work function is added. A shift is this line less the other, so that a positive one is a higher binding energy. Its initial-state part is the change in the depth of the shell's Kohn–Sham level without a hole, and its final-state part is the rest, which is negative where the hole is better screened. Satellites, multiplets and vibrations are left out.", "method": "Plane-wave PAW DFT in VASP 6.6.1, in r²SCAN, RPBE and PBEsol, all on that one structure, with a cutoff of 450 eV, real-space projectors, Gaussian smearing of 0.15 eV, a Γ-centred 3×3 mesh, and the Coulomb kernel cut off across the vacuum. The PAW files are Rh, C and H. Each energy is the difference of two self-consistent total energies, with and without the hole (ΔSCF). The hole is spherical and has no spin, and the rest of the core is frozen. The runs have no spin. The electron goes to the Fermi level. Our own classical correction, for a charge and its mirror image with the calculated dipole, takes out the repulsion of the hole's periodic images. Charges are Bader's, from critic2, and count the hole's own. They're only a rough guide to a shift, since a hole makes its atom's basin swell, and the border between two atoms of one element moves easily. So a species' gain of Bader electrons overstates what the hole draws from the slab, most of all where its atom is bonded to the surface. A bond here is a distance within about 0.4 Å of the sum of two covalent radii.", "scale": "The calculation gives only differences, so each functional is made to match one measured line of each element, which no shift depends on: C 1s at 290.84 eV in CH4 gas (as given by Wang and Chong, 2025); Rh 3d5/2 at 307.2 eV from the Fermi level in rhodium (as given by the X-Ray Data Booklet).", "known_errors": "Our lab check was on faces of metals, clean and with atoms or small molecules. r²SCAN missed 19 measured shifts of the substrate's own top atoms by 0.07 eV on average, or 20% of their mean size (RPBE by 0.06 eV and PBEsol by 0.06 eV), and by 0.1 at most, and had the right sign in 15 of the 15 of 0.2 eV or more. It missed 34 binding energies by 0.20 eV on average, or 0.05% (RPBE by 0.26 eV and PBEsol by 0.27 eV), and by 0.7 at most. In a change of those from one species or surface to another it missed by 0.29 eV, or 23% of the changes' mean size. That met our own marks. On the molecules by which we chose the PAW files, r²SCAN's shifts differed on average from those of all-electron PySCF, whose whole core relaxes, by 0.05 eV for C (1%; 10 molecules; 0.03 eV in the final-state part alone). No all-electron calculation has tested the frozen core of Rh. In tests on Al, Cu or Ru, a line moved by 0.02 eV on average and 0.07 at most with the holes twice as far apart, at the same coverage (6 holes, in PBEsol); by 0.01 eV on average and 0.02 at most with a finer k-mesh (6 holes, in PBEsol); by 0.04 eV on average and 0.14 at most with a cutoff of 600 eV and exact projectors (6 holes, in r²SCAN). At the top of a tall species the holes' distance moved one by 0.11 eV. No thicker slab of a metal was tested. No shift of a surface species from a free molecule was checked against measurements, and such a one also has the error of the face's vacuum level. The lines are for this coverage, and include the field of the species in the other cells. In three PBEsol tests outside metals, a quarter of the coverage moved a line by 0.14 to 0.37 eV, or 14 to 27% of the species' change to the vacuum level. A line also depends on its structure: bonds 0.02 Å shorter moved one molecule's Hf 4f by 0.22 eV.", "substrate": {"about": "Its own lines are of a hole in a supercell of 64 atoms of the bulk crystal, at the slab's calculated lattice. The scales' crystals have lattices of their own, so even a pure metal's line can differ a little from the one that sets its scale.", "binding_energy_eV": {"Rh 3d5/2": {"r²SCAN": 307.22, "RPBE": 307.22, "PBEsol": 307.22}}, "clean_face's_work_function_eV": {"r²SCAN": 5.14, "RPBE": 4.97, "PBEsol": 5.29}, "work_function_with_the_species_in_r²SCAN_eV": 4.7}, "lines": [{"line": "C 1s", "atom": "C1", "which_is": "C in C2H4, bonded to 2 H and C, and to Rh of the surface", "atoms_like_it_with_itself": 2, "bond_lengths_ang": {"H": [1.09, 1.09], "C": [1.41], "surface Rh": [2.15]}, "height_over_the_clean_face's_outermost_heavy_atom_ang": 2.3, "binding_energy_eV": {"r²SCAN": 283.75, "RPBE": 283.76, "PBEsol": 283.77}, "shifts": [{"from": "free C2H6's C bonded to 3 H and C", "eV": {"r²SCAN": -1.85, "RPBE": -1.98, "PBEsol": -1.7}, "initial-state_part_in_r²SCAN_eV": 1.87, "final-state_part_in_r²SCAN_eV": -3.72}], "in_r²SCAN": {"bader_charge_without_and_with_the_hole_e": [-0.16, -1.19], "species'_gain_of_bader_electrons_with_the_hole": 0.73, "range_of_the_like_atoms'_initial-state_shifts_from_this_one_eV": [0.0, 0.07], "correction_for_the_hole's_images_already_included_eV": -0.02}}, {"line": "Rh 3d5/2", "atom": "Rh2", "which_is": "surface Rh bonded to 9 Rh, and to 2 C of the species", "atoms_like_it_with_itself": 1, "bond_lengths_ang": {"Rh": "2.69 to 2.83", "species C": [2.15, 2.15]}, "height_over_the_clean_face's_outermost_heavy_atom_ang": 0.2, "binding_energy_eV": {"r²SCAN": 307.25, "RPBE": 307.21, "PBEsol": 307.18}, "shifts": [{"from": "the substrate's own line", "eV": {"r²SCAN": 0.03, "RPBE": -0.01, "PBEsol": -0.04}, "initial-state_part_in_r²SCAN_eV": -0.24, "final-state_part_in_r²SCAN_eV": 0.27}], "in_r²SCAN": {"bader_charge_without_and_with_the_hole_e": [0.07, -0.06], "correction_for_the_hole's_images_already_included_eV": 0.0}}, {"line": "Rh 3d5/2", "atom": "Rh3", "which_is": "surface Rh bonded to H and 9 Rh", "atoms_like_it_with_itself": 3, "bond_lengths_ang": {"H": [1.87], "Rh": "2.65 to 2.74"}, "height_over_the_clean_face's_outermost_heavy_atom_ang": 0.0, "binding_energy_eV": {"r²SCAN": 306.78, "RPBE": 306.77, "PBEsol": 306.77}, "shifts": [{"from": "the substrate's own line", "eV": {"r²SCAN": -0.44, "RPBE": -0.45, "PBEsol": -0.45}, "initial-state_part_in_r²SCAN_eV": -0.49, "final-state_part_in_r²SCAN_eV": 0.05}], "in_r²SCAN": {"bader_charge_without_and_with_the_hole_e": [0.01, -0.11], "correction_for_the_hole's_images_already_included_eV": 0.0}}], "agreement_of_the_functionals": {"shifts_whose_sign_they_agree_on": 2, "shifts_whose_sign_they_disagree_on": 0, "other_shifts_within_0.1_eV_of_zero_in_one_or_more": 1, "their_mean_span": "0.12 eV, or 15% of the shifts' mean size"}, "clean_face's_top_atoms'_binding_energies_in_r²SCAN_eV": ["Rh bonded to 9 Rh, 0.0 Å deep: 306.79", "Rh bonded to 12 Rh, 2.2 Å deep: 307.41"], "structure": {"about": "In Å, with z along the outward normal. The atoms with lines are numbered, and the rest of the species and the slab's nearest atoms follow.", "cell_ang": [[10.714, 0.0, 0.0], [-5.357, 9.279, 0.0], [0.0, 0.0, 20.0]], "atoms": ["C1 0.00 0.00 0.00", "Rh2 -0.45 0.47 -2.05", "Rh3 2.26 0.46 -2.27", "C -1.10 0.89 -0.03", "H -0.17 -1.05 0.21", "H 0.98 0.37 0.27", "H -0.95 1.93 0.21", "H -2.10 0.51 0.16", "H 2.26 2.06 -1.31", "Rh 2.24 -1.06 -4.45", "Rh 3.57 1.26 -4.43", "Rh 3.59 -1.84 -2.29", "Rh -3.13 0.48 -2.29", "Rh 0.89 1.25 -4.42", "Rh 4.93 0.48 -2.28", "Rh 0.91 -1.85 -2.29", "Rh -1.79 -1.85 -2.30", "Rh -1.78 2.82 -2.29", "Rh 0.89 2.83 -2.27", "Rh 3.61 2.82 -2.26", "Rh -0.44 -1.05 -4.43", "Rh -1.77 1.25 -4.43"]}, "run_times": ["the ground state of a slab in VASP, in PBEsol and then RPBE and then r²SCAN (71 atoms): 1,869 s on 16 vCPUs (AMD EPYC).", "a core hole of a slab in VASP, in PBEsol and then RPBE and then r²SCAN, 3 runs (71 atoms): 1,668 to 2,881 s each on 16 vCPUs (AMD EPYC, Intel Xeon)."]}